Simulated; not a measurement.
{"film": "Mo", "face": "Mo(110)", "precursor": "Mo(CH2CHCHCH2)3", "co_reactants": ["CH3OH"], "about": "A calculated cycle of thermal atomic layer deposition (ALD), in growth on one face of the film itself, so it says nothing of nucleation on another material. Its values are calculated, and use a measurement only where they say so. The precursor and the process may never have been tried, and volatility wasn't calculated. * marks an adsorbed species, (g) a gas and (s) a solid. Formulas show which atoms are joined, and no multiple bonds.", "caveat": "In rev-vdW-DF2's tests of this slab with Cl, CO and an adatom, a finer k-mesh than the energies' moved an energy of adsorption by up to 0.03 eV (1.5%), a wider cell (where the site was the same) by 0.02 eV (0.8%), and more held layers by 0.02 eV (0.9%), where the percentages are of those energies' mean size.", "series": ["Thermal ALD on Mo(110) with CH3OH, in which the metal's precursor changes", "Thermal ALD on Mo(110) from Mo(CH2CHCHCH2)3, in which the co-reactant changes", "Thermal ALD from Mo(CH2CHCHCH2)3 and CH3OH, in which the film or its face changes"], "conditions": "Mo(CH2CHCHCH2)3 at 10 Pa for 2 s, then CH3OH at 100 Pa for 10 s, each followed by 5 s in vacuum.", "method": {"slab": "The slab was cut from the crystal at rev-vdW-DF2's lattice (a = 3.149 Å), and is 6.7 Å thick, with its lowest 50% of atoms held.", "dft": "Plane-wave PAW DFT in our DFT code. Each adsorbed fragment and each step was calculated alone on a slab about 11 to 14 Å wide. Learned potentials proposed poses and paths, and rev-vdW-DF2 gave the structures and the adsorbates' harmonic vibrations. r²SCAN+rVV10, optB88-vdW and RPBE are single points on those. optB88-vdW is close kin to rev-vdW-DF2, so their agreement shows little. RPBE has no dispersion, and can leave a molecule unbound on those structures, which acts as a false barrier to its landing, so its kinetics means little for bulky precursors.", "network": "The steps were listed by rule: the loss of each ligand, the scissions of small fragments, chosen transfers of H and of ligands, and the ways to volatile products. A step outside that list may be faster. A metal complex or silane that any of our cycles doses is taken only in the pose in which it lands, even where a step makes it on the face. Some have a form that is lower by 0.2 to about 2 eV, so such a step can be far too slow. A larger ligand breaks down only by the one or two routes that a rough search with the learned potential PET-MAD found easiest, and takes H in one order. That choice matters: for one Ru precursor, adding other cycles' carbon fragments cut the growth 7 to 600 times, and the precursor's own deposition thousands of times.", "rates": "Harmonic transition-state theory, on the adsorbates' own modes less a saddle's lowest, with those under 50 cm⁻¹ raised to that, and ideal gases with their full entropy. There's no tunnelling, and equivalent paths count once. Diffusion and a molecule's landing in its adsorbed state are assumed to have no barrier. An atom joins or leaves a solid, with no barrier, as a bare adatom. On a flat face a lone one usually lies well above the solid, so the last ligand may leave more easily at a real step or island. A metal atom can also do so with one of the face's O, as at a kink, and in a further run with one halogen. Either can give etching, which may or may not be real. Where DFT's layers of a compound film's own elements, or of Al or Zn, gather into islands, atoms also pass straight between those and the solids, which can speed etching as well as growth, though a step's values are a lone adatom's. Other atoms first have to leave theirs.", "simulation": "Our own mean-field rate equations, with 15 sites a nm² and nothing fitted to measurements, ran from the clean face for up to 100 cycles. Residues can go on building up for thousands, so even a growth that isn't marked as still changing may later fall, or stop. By-products never return, one with a metal, Si or B but no C or H leaves no faster than its vapour pressure in that functional allows (where it isn't also a reactant, and the calculated solids and 100 Pa of O2 can make it up; RPBE's is often many powers of ten above the others', and can give false etching), and the face keeps its structure. In a cycle, residues stay on top and block the face, and a solid that their chemical potentials favour is only noted. The precursor was also run by itself, on the steps that all its cycles on this face share, and once more with its metal's carbides, nitrides, oxides and phosphides free to grow and one atomic layer of the film within reach. Any carbon of its own can also become graphite, with no barrier, in a third such run, and in no other. In those three its own O, and its N except on a nitride, are crowded as its other fragments are. No other solid has a surface of its own, so the model can miss the growth of an oxide that ends a real window. The cycles ended sooner only where they repeated exactly, or were very slow to integrate. Any others are marked as still changing if their deposit varied by over 5% plus 0.005 atoms a nm² in the last 30, unless they swing. A swing's mean can depend on the time steps. Bare foreign adatoms that are under 1e-20 a site name no solid, unless the face also holds islands of them, or bare carbon chains.", "crowding": "A fragment's binding weakens as in DFT's layers of it, or of one with the same two or more atoms other than H, and steeply beyond the densest, which a small cell can make too sharp for a large ligand. Any other, and NH3, is raised by the layer's spreading pressure times its van der Waals footprint, and if it's volatile by at most its binding. Any attraction in DFT's layers is left out, unless single atoms gather into islands. A gas with a calculated vapour pressure counts as volatile above 1e-4 Pa, a sharp switch that can itself start or stop the growth. Only this cycle's own layers lend their curves, so another cycle on this face may crowd the same fragment differently. A molecule that may lie on top of the layer takes almost no room, so one that evaporates slowly can pile up past a layer. A metal complex's saddle is raised as its reactants are, and any other by the mean of its two sides. There are no hydrogen bonds between unlike species, so NH3 and H2O are hindered too much. In 5678 of our rev-vdW-DF2 calculations of a fragment or a saddle in a layer of another, made after this rule was chosen, the mean rise was 0.52 eV, and 0.80 eV by this rule, whose mean error was 0.50 eV (77% of the rises' mean size). 40% of those layers were of O, CO, Cl or F, and 75% on pure metals. A full layer can jam, since a step's products need their whole size in it, which can give a false lack of growth. Growth can be very sensitive to those sizes: making one residue 7% smaller cut one cycle's a hundredfold, and giving fragments that differ only in H their own sizes, in place of one, moved some onsets by over 200 K, in several functionals alike. The model also assumes that H crowds only H, that bare metal atoms crowd only each other, that a co-reactant's own O, N, halogen, Si, B, Al or Zn species crowd only each other (but for O beside a halide or oxide precursor), and that all the rest crowd each other. In DFT's layers those groups do crowd each other. The assumption stands in for a real layer's defects and for reactions on top of it, so the groups' amounts can add up to more than a real face holds. One further run has a single group. Where a layer was calculated in two cells, and its lone fragment binds more strongly in the wider one than in the narrower, that gain is left out, as is any smaller repulsion."}, "checks_against_measurements": ["This model missed our pass mark against published processes (70% of each outcome right, and temperatures within 50 K, better than guessing their median and 75% in order). So did an earlier version, whose cases guided its changes. It ran at its own doses, on flat faces, and is fitted to no case, but wasn't built blind to any. Growth counted, self-limited or not, at any temperature that the paper tried, unless one foreign solid stayed favoured. The figures are rev-vdW-DF2's. Its new cases are too few for a pass. Of 6 processes that grew the metal, it grew it in 3, but all of those are just old cases with one more dose. In 6 that grew an oxide or a nitride, it grew no metal, but nothing else either. For 7 precursors, its temperatures of decomposition were a mean 219 K from the published ones (42% of the absolute temperature; +162 K with its sign), or 120 K (23%; +40 K) if their carbon can become graphite, against 85 K for guessing their median. Many of the published ones are only upper bounds, and one is disputed. On the old cases, which are no test of the changes, it grew the metal in 19 of the 24 that did (RPBE in 4, and rev-vdW-DF2 in 2 if every adsorbate crowds every other), and wrongly in 3 of the 11 that didn't. It was off by 78 K (16%; +58 K) in 18 lowest reported temperatures of growth, against 47 K for guessing, and by 267 K (50%; +255 K) in 8 of decomposition, or 126 K (24%; +37 K) with graphite, against 86 K. Temperatures outside 50 to 650 °C count as those ends, and without graphite 9 of the 15 precursors didn't decompose below 650 °C. Most of the processes that grew the metal burn the ligands of Ru, Rh or Ir, and none confirms the model's growth from a chloride, or of a silicide or an aluminide.", "Against the tabulated enthalpies of 26 whole reactions of 12 precursors (halides, carbonyls and RuO₄), for each molecule of precursor, the mean absolute error was 1.57 eV (47% of the mean size) in rev-vdW-DF2, 1.59 (47%) in r²SCAN+rVV10, 1.94 (57%) in optB88-vdW and 1.76 (52%) in RPBE. Every one was too far uphill in every method, so the methods' spread doesn't show this error. VASP repeated three of them in all but RPBE, and was a further 0.05 to 0.36 eV uphill (2% to 13% of the error). In rev-vdW-DF2, 93 differences between them of over 0.3 eV (5.1 on average) were 15% off, and 95% had the right sign. So rev-vdW-DF2 missed our pass mark (0.5 eV and 15%). For 3 that burn two precursors' ligands, the mean absolute error was 5.53 eV (8.9% of the mean size) in rev-vdW-DF2, 4.46 (7.1%) in r²SCAN+rVV10, 5.67 (9.1%) in optB88-vdW and 4.88 (7.8%) in RPBE. So rev-vdW-DF2 missed our pass mark (the same).", "Against 15 barriers of small molecules on Ru, Rh, Ir and NiAl, derived from measurements (three are those of functionals that match molecular beams, one of them RPBE), the mean absolute error was 0.41 eV (46% of the mean size) in rev-vdW-DF2, 0.50 (55%) in r²SCAN+rVV10, 0.35 (39%) in optB88-vdW and 0.16 (18%) in RPBE. On average rev-vdW-DF2 put the 7 from the gas 0.56 eV (77%) too low, the 5 splittings on the surface 0.29 eV (31%) too low and the 3 recombinations 0.28 eV (22%) too high. In rev-vdW-DF2, 29 differences between them of over 0.2 eV (0.87 on average) were 58% off, and 86% had the right sign. So rev-vdW-DF2 missed our pass mark (0.2 eV and 25%, with differences under 50% off and 85% right in sign). RPBE met it. Trends between faces are barely tested. No measured case had a halogen, a precursor or a large ligand, or was on Mo or a silicide.", "Against 9 binding energies of H, O and small molecules on Ru, Rh and Ir, derived from measurements, the mean absolute error was 0.33 eV (29% of the mean size) in rev-vdW-DF2, 0.49 (43%) in r²SCAN+rVV10, 0.33 (29%) in optB88-vdW and 0.29 (25%) in RPBE. In rev-vdW-DF2, all of them were too strong. RPBE's error is mostly that of NH₃ and two alkanes, which it binds too weakly or not at all. In rev-vdW-DF2, 7 differences between them of over 0.2 eV (0.61 on average) were 25% off, and 100% had the right sign. So rev-vdW-DF2 missed our pass mark (0.2 eV and 25%, with differences under 50% off and 85% right in sign). Trends between faces are barely tested. No measured case had a halogen, a precursor or a large ligand, or was on Mo or a compound."], "this_network": {"fragments": 47, "steps": {"with a saddle": 69, "with an estimated top": 2}, "layers": 11}, "how_steps_are_given": "Each functional's list is the reaction energy and the barrier (electronic, in eV), and log10 of the rate constant per second at 200, 300 and 400 °C. All are for the bare face, and count from reactants that lie apart, so crowding changes them. A rate is the constant times each reactant's coverage, and a landing's is for one site at its dose's pressure. The bonds and the prefactor are rev-vdW-DF2's, and the prefactor goes with the electronic barrier at 300 °C. The lists of fastest steps rank only scissions, chosen transfers and desorption, and not additions or most other reverse steps, which may be faster.", "cycle": {"simulation": "rev-vdW-DF2's at 400 °C", "outcome": "no growth of Mo, with solid C favoured", "route": "A closed route for one unit of film, which doesn't run at any useful rate. It's pieced together from the commonest steps in any of that simulation's cycles, with a preference for taking up a co-reactant and for ordinary by-products.", "net": {"reaction": "Mo(CH2CHCHCH2)3(g) + 3 CH3OH(g) → Mo(s) + 6 C2H4(g) + 3 HCHO(g)", "electronic energy, and free energy at 200, 300 and 400 °C with each gas at 1 bar, in eV": {"rev-vdW-DF2": [3.7, -0.89, -1.73, -2.55], "r²SCAN+rVV10": [4.22, -0.37, -1.21, -2.03], "optB88-vdW": [3.45, -1.14, -1.97, -2.8], "RPBE": [1.91, -2.67, -3.51, -4.34]}, "agreement": "The functionals agree on the sign at 300 °C, where they differ by up to 2.30 eV, or 109% of its mean size.", "by_other_methods": {"about": "Enthalpy at 298 K, partly from measurement. The gases and the solid's free atoms are in each method, in Gaussians, with rev-vdW-DF2's vibrations. The atoms condense by their elements' measured enthalpies of sublimation (CRC Handbook, 2000), and a compound forms from its elements in rev-vdW-DF2. It has no spin–orbit coupling, whose lowering of a heavy atom would put deposition further downhill. No rate or simulation uses it. Against the tabulated enthalpies of 12 reductions of gaseous halides and oxides by H₂, the mean absolute error was 0.46 eV (20% of the mean size) in ωB97M-V, 0.55 (23%) in ωB97M(2) and 0.35 (15%) in CCSD(T). So ωB97M-V missed our pass mark (0.5 eV and 15%). On the 26 reactions by which the slabs' methods were checked, the mean absolute error was 0.72 eV (21% of the mean size) in ωB97M-V, 0.85 (25%) in ωB97M(2) and 0.32 (9.4%) in CCSD(T). On the 3 that burn ligands, the mean absolute error was 1.68 eV (2.7% of the mean size) in ωB97M-V, 1.68 (2.7%) in ωB97M(2) and 0.32 (2.1%) in CCSD(T) (on the 1 that gave a value). No scored case had Rh or Ir.", "enthalpy_at_25_°C_eV": {"CCSD(T)": 2.38, "ωB97M-V": 1.96, "ωB97M(2)": 2.86}}}, "doses": [{"dose": "Mo(CH2CHCHCH2)3", "sum": "Mo(CH2CHCHCH2)3(g) + 6 H* → Mo(s) + 6 C2H4(g)", "steps": [{"step": "Mo(CH2CHCHCH2)3(g) → Mo(CH2CHCHCH2)3*", "rev-vdW-DF2": [-6.94, 0.0, 3.7, 3.7, 3.6], "r²SCAN+rVV10": [-7.72, 0.0, 3.7, 3.7, 3.6], "optB88-vdW": [-6.38, 0.0, 3.7, 3.7, 3.6], "RPBE": [-3.65, 0.0, 3.7, 3.7, 3.6]}, {"step": "Mo(CH2CHCHCH2)3* → Mo(CH2CHCHCH2)2(CH2CHCCH2)* + H*", "rev-vdW-DF2": [-0.38, 0.52, 9.1, 9.9, 10.4], "r²SCAN+rVV10": [-0.42, 0.56, 8.7, 9.5, 10.1], "optB88-vdW": [-0.37, 0.55, 8.8, 9.6, 10.2], "RPBE": [-0.36, 0.55, 8.7, 9.6, 10.2], "bonds_at_the_saddle": "C–H 1.65 Å", "log10_prefactor": 14.4}, {"step": "Mo(CH2CHCHCH2)2(CH2CHCCH2)* → Mo(CH2CHCHCH2)2* + CH2CHCCH2*", "rev-vdW-DF2": [-0.36, 0.3, 10.4, 10.9, 11.2], "r²SCAN+rVV10": [-0.39, 0.3, 10.4, 10.9, 11.2], "optB88-vdW": [-0.43, 0.33, 10.1, 10.6, 11.0], "RPBE": [-0.52, 0.31, 10.3, 10.8, 11.1], "bonds_at_the_saddle": "Mo–C 3.28 Å", "log10_prefactor": 13.5}, {"step": "Mo(CH2CHCHCH2)2* → Mo(CH2CHCHCH2)(CH2CHCCH2)* + H*", "rev-vdW-DF2": [-0.32, 0.59, 8.1, 9.0, 9.6], "r²SCAN+rVV10": [-0.41, 0.62, 7.7, 8.7, 9.4], "optB88-vdW": [-0.28, 0.63, 7.7, 8.6, 9.3], "RPBE": [-0.23, 0.64, 7.5, 8.5, 9.2], "bonds_at_the_saddle": "C–H 1.67 Å", "log10_prefactor": 14.1}, {"step": "Mo(CH2CHCHCH2)(CH2CHCCH2)* → Mo(CH2CHCHCH2)* + CH2CHCCH2*", "rev-vdW-DF2": [-0.36, 0.72, 5.9, 7.2, 8.2], "r²SCAN+rVV10": [-0.39, 0.86, 4.4, 6.0, 7.2], "optB88-vdW": [-0.34, 0.63, 6.8, 8.0, 8.9], "RPBE": [-0.48, 0.67, 6.5, 7.7, 8.6], "bonds_at_the_saddle": "Mo–C 2.54 Å", "log10_prefactor": 13.6}, {"step": "Mo(CH2CHCHCH2)* → Mo* + CH2CHCHCH2*", "rev-vdW-DF2": [0.05, 0.66, 5.9, 7.2, 8.2], "r²SCAN+rVV10": [0.04, 0.72, 5.4, 6.8, 7.8], "optB88-vdW": [0.04, 0.56, 7.0, 8.1, 8.9], "RPBE": [0.0, 0.56, 7.0, 8.2, 9.0], "bonds_at_the_saddle": "Mo–C 2.94 Å", "log10_prefactor": 13.1}, {"step": "CH2CHCHCH2* → CH2CHCCH2* + H*", "rev-vdW-DF2": [-0.56, 0.35, 10.6, 11.1, 11.4], "r²SCAN+rVV10": [-0.62, 0.37, 10.4, 10.9, 11.3], "optB88-vdW": [-0.55, 0.38, 10.3, 10.8, 11.2], "RPBE": [-0.54, 0.38, 10.3, 10.8, 11.2], "bonds_at_the_saddle": "C–H 1.64 Å", "log10_prefactor": 14.2}, {"step": "CH2CHCCH2* → CH2CHCCH* + H*", "times": "3", "rev-vdW-DF2": [-0.73, 0.28, 11.3, 11.6, 11.9], "r²SCAN+rVV10": [-0.81, 0.28, 11.3, 11.6, 11.9], "optB88-vdW": [-0.67, 0.34, 10.6, 11.1, 11.5], "RPBE": [-0.69, 0.31, 11.0, 11.4, 11.7], "bonds_at_the_saddle": "C–H 1.49 Å", "log10_prefactor": 14.1}, {"step": "CH2CHCCH* → CHCHCCH* + H*", "times": "3", "rev-vdW-DF2": [-0.33, 0.51, 9.1, 9.9, 10.4], "r²SCAN+rVV10": [-0.38, 0.54, 8.8, 9.6, 10.2], "optB88-vdW": [-0.33, 0.54, 8.7, 9.5, 10.1], "RPBE": [-0.28, 0.55, 8.7, 9.5, 10.1], "bonds_at_the_saddle": "C–H 1.61 Å", "log10_prefactor": 14.3}, {"step": "CHCHCCH* → C2H2* + CHC*", "times": "3", "rev-vdW-DF2": [-0.95, 0.41, 8.9, 9.6, 10.1], "r²SCAN+rVV10": [-1.09, 0.4, 9.0, 9.7, 10.2], "optB88-vdW": [-0.95, 0.46, 8.4, 9.2, 9.8], "RPBE": [-0.97, 0.46, 8.4, 9.2, 9.8], "bonds_at_the_saddle": "C–C 1.85 Å", "log10_prefactor": 13.2}, {"step": "CHC* + H* → C2H2*", "times": "3", "rev-vdW-DF2": [0.03, 1.1, 2.0, 4.1, 5.5], "r²SCAN+rVV10": [0.08, 1.2, 1.0, 3.2, 4.8], "optB88-vdW": [0.01, 1.11, 1.9, 4.0, 5.4], "RPBE": [-0.01, 1.1, 2.0, 4.1, 5.5], "bonds_at_the_saddle": "C–H 1.69 Å", "log10_prefactor": 13.8}, {"step": "C2H2* + H* → CH2CH*", "times": "6", "rev-vdW-DF2": [1.13, 1.17, -0.2, 2.1, 3.7], "r²SCAN+rVV10": [1.24, 1.27, -1.2, 1.3, 3.0], "optB88-vdW": [1.1, 1.16, -0.1, 2.2, 3.8], "RPBE": [1.1, 1.15, 0.1, 2.3, 3.9], "bonds_at_the_saddle": "C–H 1.18 Å", "log10_prefactor": 12.4}, {"step": "CH2CH* + H* → C2H4*", "times": "6", "rev-vdW-DF2": [0.47, 0.91, 3.4, 5.1, 6.3], "r²SCAN+rVV10": [0.52, 0.99, 2.6, 4.4, 5.8], "optB88-vdW": [0.44, 0.92, 3.3, 5.1, 6.3], "RPBE": [0.41, 0.89, 3.6, 5.3, 6.5], "bonds_at_the_saddle": "C–H 1.61 Å", "log10_prefactor": 13.1}, {"step": "C2H4* → C2H4(g)", "times": "6", "rev-vdW-DF2": [1.79, 1.79, -2.3, 1.1, 3.4], "r²SCAN+rVV10": [2.04, 2.04, -4.9, -1.0, 1.6], "optB88-vdW": [1.66, 1.66, -0.9, 2.2, 4.4], "RPBE": [0.95, 0.95, 6.7, 8.5, 9.7], "log10_prefactor": 16.9}, {"step": "Mo* → Mo(s)", "reaction_energy_eV": {"rev-vdW-DF2": -1.12, "r²SCAN+rVV10": -1.18, "optB88-vdW": -1.03, "RPBE": -0.99}}]}, {"dose": "CH3OH", "sum": "3 CH3OH(g) → 3 HCHO(g) + 6 H*", "steps": [{"step": "CH3OH(g) → CH3OH*", "times": "3", "rev-vdW-DF2": [-0.84, 0.0, 5.2, 5.1, 5.1], "r²SCAN+rVV10": [-0.96, 0.0, 5.2, 5.1, 5.1], "optB88-vdW": [-0.87, 0.0, 5.2, 5.1, 5.1], "RPBE": [-0.27, 0.0, 4.4, 4.1, 4.0]}, {"step": "CH3OH* → CH3O* + H*", "times": "3", "rev-vdW-DF2": [-1.57, 0.25, 11.6, 11.7, 11.9], "r²SCAN+rVV10": [-1.69, 0.25, 11.5, 11.7, 11.8], "optB88-vdW": [-1.58, 0.28, 11.2, 11.4, 11.6], "RPBE": [-1.29, 0.41, 9.8, 10.3, 10.6], "bonds_at_the_saddle": "O–H 1.18 Å", "log10_prefactor": 13.9}, {"step": "CH3O* → HCHO* + H*", "times": "3", "rev-vdW-DF2": [-0.23, 0.88, 5.1, 6.4, 7.4], "r²SCAN+rVV10": [-0.32, 0.88, 5.0, 6.3, 7.3], "optB88-vdW": [-0.11, 0.96, 4.1, 5.7, 6.7], "RPBE": [-0.08, 0.97, 4.0, 5.6, 6.6], "bonds_at_the_saddle": "C–H 1.55 Å", "log10_prefactor": 14.1}, {"step": "HCHO* → HCHO(g)", "times": "3", "rev-vdW-DF2": [2.39, 2.39, -7.8, -3.4, -0.4], "r²SCAN+rVV10": [2.68, 2.68, -10.8, -5.9, -2.5], "optB88-vdW": [2.33, 2.33, -7.1, -2.9, 0.0], "RPBE": [1.57, 1.57, 1.0, 3.8, 5.8], "log10_prefactor": 17.6}]}]}, "competing_reactions": {"fastest_steps_of_each_reactant_and_ligand": {"Mo(CH2CHCHCH2)3*": [{"step": "Mo(CH2CHCHCH2)3* → Mo(CH2CHCHCH2)2(CH2CHCCH2)* + H*", "values": "as above"}, {"step": "Mo(CH2CHCHCH2)3* → Mo(CH2CHCHCH2)2* + CH2CHCHCH2*", "rev-vdW-DF2": [-0.17, 0.88, 4.5, 6.1, 7.3], "r²SCAN+rVV10": [-0.2, 0.94, 3.8, 5.6, 6.8], "optB88-vdW": [-0.26, 0.84, 4.9, 6.5, 7.6], "RPBE": [-0.35, 0.78, 5.6, 7.0, 8.0], "bonds_at_the_saddle": "Mo–C 3.18 Å", "log10_prefactor": 13.9}, {"step": "Mo(CH2CHCHCH2)3* → Mo(CH2CHCHCH2)3(g)", "rev-vdW-DF2": [6.94, 6.94, -58.4, -44.8, -35.3], "r²SCAN+rVV10": [7.72, 7.72, -66.8, -51.7, -41.1], "optB88-vdW": [6.38, 6.38, -52.4, -39.8, -31.0], "RPBE": [3.65, 3.65, -23.3, -15.8, -10.6], "log10_prefactor": 16.2}], "CH3OH*": [{"step": "CH3OH* → CH3O* + H*", "values": "as above"}, {"step": "CH3OH* → CH3OH(g)", "rev-vdW-DF2": [0.84, 0.84, 7.7, 9.1, 10.0], "r²SCAN+rVV10": [0.96, 0.96, 6.4, 8.0, 9.1], "optB88-vdW": [0.87, 0.87, 7.4, 8.8, 9.8], "RPBE": [0.27, 0.27, 13.0, 13.1, 13.1], "log10_prefactor": 16.5}, {"step": "CH3OH* → CH2OH* + H*", "rev-vdW-DF2": [-0.56, 0.69, 6.2, 7.2, 7.9], "r²SCAN+rVV10": [-0.66, 0.72, 6.0, 7.0, 7.7], "optB88-vdW": [-0.47, 0.78, 5.3, 6.4, 7.3], "RPBE": [-0.26, 0.91, 3.9, 5.3, 6.3], "bonds_at_the_saddle": "C–H 1.48 Å", "log10_prefactor": 13.3}], "CH2CHCHCH2*": [{"step": "CH2CHCHCH2* → CH2CHCCH2* + H*", "values": "as above"}, {"step": "CH2CHCHCH2* → CH2CHCHCH2(g)", "rev-vdW-DF2": [2.9, 2.9, -13.1, -7.6, -3.7], "r²SCAN+rVV10": [3.27, 3.27, -17.0, -10.8, -6.5], "optB88-vdW": [2.67, 2.67, -10.7, -5.6, -2.0], "RPBE": [1.49, 1.49, 1.9, 4.8, 6.8], "log10_prefactor": 17.9}]}, "the_precursor_alone": {"about": "One dose and purge of the precursor on the clean face at 400 °C, in rev-vdW-DF2's simulation.", "gases_given_off_less_taken_up_per_nm2": {"H2(g)": 11, "Mo(CH2CHCHCH2)3(g)": -1.2, "CH2CHCHCH2(g)": 0.034}, "left_on_each_nm2": {"C2*": 6.7, "C*": 0.86}, "one_of_its_routes": "Mo(CH2CHCHCH2)3(g) → Mo(s) + 9 H2(g) + 6 C2*", "steps": [{"step": "Mo(CH2CHCHCH2)3(g) → Mo(CH2CHCHCH2)3*", "values": "as above"}, {"step": "Mo(CH2CHCHCH2)3* → Mo(CH2CHCHCH2)2(CH2CHCCH2)* + H*", "values": "as above"}, {"step": "Mo(CH2CHCHCH2)2(CH2CHCCH2)* → Mo(CH2CHCHCH2)2* + CH2CHCCH2*", "values": "as above"}, {"step": "Mo(CH2CHCHCH2)2* → Mo(CH2CHCHCH2)(CH2CHCCH2)* + H*", "values": "as above"}, {"step": "Mo(CH2CHCHCH2)(CH2CHCCH2)* → Mo(CH2CHCHCH2)* + CH2CHCCH2*", "values": "as above"}, {"step": "Mo(CH2CHCHCH2)* → Mo* + CH2CHCHCH2*", "values": "as above"}, {"step": "CH2CHCHCH2* → CH2CHCCH2* + H*", "values": "as above"}, {"step": "CH2CHCCH2* → CH2CHCCH* + H*", "times": "3", "values": "as above"}, {"step": "CH2CHCCH* → CHCHCCH* + H*", "times": "3", "values": "as above"}, {"step": "CHCHCCH* → C2H2* + CHC*", "times": "3", "values": "as above"}, {"step": "C2H2* → CHC* + H*", "times": "3", "rev-vdW-DF2": [-0.03, 1.07, 3.5, 5.3, 6.5], "r²SCAN+rVV10": [-0.08, 1.12, 3.0, 4.8, 6.1], "optB88-vdW": [-0.01, 1.1, 3.2, 5.0, 6.3], "RPBE": [0.01, 1.12, 3.0, 4.9, 6.2], "bonds_at_the_saddle": "C–H 1.69 Å", "log10_prefactor": 14.7}, {"step": "CHC* → C2* + H*", "times": "6", "rev-vdW-DF2": [-0.15, 1.0, 3.8, 5.5, 6.6], "r²SCAN+rVV10": [-0.21, 1.02, 3.6, 5.3, 6.5], "optB88-vdW": [-0.14, 1.05, 3.3, 5.1, 6.3], "RPBE": [-0.1, 1.05, 3.3, 5.0, 6.3], "bonds_at_the_saddle": "C–H 1.39 Å", "log10_prefactor": 14.3}, {"step": "2 H* → H2*, with no saddle by assumption", "times": "9", "note": "Many starts of H2* fell apart as they relaxed on the learned potential PET-MAD, so the simulation lets it split and rejoin with no saddle, beside any path that has one. DFT didn't test that.", "reaction_energy_eV": {"rev-vdW-DF2": 1.01, "r²SCAN+rVV10": 1.13, "optB88-vdW": 0.99, "RPBE": 0.95}}, {"step": "H2* → H2(g)", "times": "9", "rev-vdW-DF2": [0.4, 0.4, 10.5, 11.1, 11.6], "r²SCAN+rVV10": [0.49, 0.49, 9.5, 10.3, 10.9], "optB88-vdW": [0.35, 0.35, 11.0, 11.6, 11.9], "RPBE": [0.21, 0.21, 12.6, 12.8, 13.0], "log10_prefactor": 14.7}, {"step": "Mo* → Mo(s)", "values": "as above"}]}, "by_thermodynamics": {"about": "Each reactant's most favourable overall reaction by itself or with the film, whatever its rate, among the calculated solids and this network's gases, by rev-vdW-DF2's free energy at 300 °C.", "Mo(CH2CHCHCH2)3": {"reaction": "23 Mo(s) + Mo(CH2CHCHCH2)3(g) → 12 Mo2C(s) + 9 H2(g)", "electronic energy, and free energy at 200, 300 and 400 °C with each gas at 1 bar, in eV": {"rev-vdW-DF2": [-8.27, -14.92, -15.85, -16.83], "r²SCAN+rVV10": [-6.87, -13.52, -14.46, -15.43], "optB88-vdW": [-7.61, -14.26, -15.19, -16.16], "RPBE": [-5.24, -11.89, -12.82, -13.8]}, "agreement": "The functionals agree on the sign at 300 °C, where they differ by up to 3.03 eV, or 21% of its mean size."}, "CH3OH": {"reaction": "5/2 Mo(s) + CH3OH(g) → Mo2C(s) + 1/2 MoO2(s) + 2 H2(g)", "electronic energy, and free energy at 200, 300 and 400 °C with each gas at 1 bar, in eV": {"rev-vdW-DF2": [-1.41, -2.13, -2.19, -2.26], "r²SCAN+rVV10": [-1.32, -2.03, -2.09, -2.16], "optB88-vdW": [-1.53, -2.25, -2.31, -2.38], "RPBE": [-0.63, -1.35, -1.41, -1.48]}, "agreement": "The functionals agree on the sign at 300 °C, where they differ by up to 0.90 eV, or 45% of its mean size."}}, "decomposition_in_the_gas": {"method": "Single points in Gaussian bases in our DFT code, on PBE0-D3(BJ) structures, for the single steps that a search with the learned potential OrbMol-v2 found likeliest. Saddles have transition-state theory's rates, and bonds that break without one a ceiling, from rejoining at every collision. The rates are for 10 Pa of the vapour in 100 Pa of N2, and are forward ones alone, so less is lost where the products rejoin. Surfaces, chains and routes of several steps aren't counted, and can be far faster. Against 5 measured rates of silanes' and aluminium alkyls' eliminations at high pressure, the rates were off by a mean factor of 18.1 in ωB97M-V, 19.8 in PBE0-D3(BJ) and 86.0 in r²SCAN-D4. As free-energy barriers, in ωB97M-V, 8 differences between them of over 0.2 eV (0.68 on average) were 29% off, and 100% had the right sign. So ωB97M-V missed our pass mark (tenfold, with differences under 50% off and 85% right in sign). No transition metal's rate was checked, nor the slowing at low pressure. These rates aren't in the simulation.", "Mo(CH2CHCHCH2)3": {"fastest_at_400_°C": "Mo(CH2CHCHCH2)3 → Mo(CH2CHCHCH2)2 + CH2CHCHCH2", "doubts": ["Some of these results are doubtful; see the notes after them."], "log10 of a ceiling on the calculated channels' forward rate per second at 200, 300 and 400 °C": {"ωB97M-V": [4.3, 6.0, 6.5], "PBE0-D3(BJ)": [4.0, 5.9, 6.5], "r²SCAN-D4": [4.0, 5.9, 6.5], "ωB97M(2)": [-1.0, 2.9, 5.4], "CCSD(T)": [1.0, 4.5, 6.1]}, "notes_on_the_results": {"doubts": ["The fastest channel, Mo(CH2CHCHCH2)3 → Mo(CH2CHCHCH2)2 + CH2CHCHCH2, needs a change of spin, so its real rate may be lower by many powers of ten.", "ωB97M-V's energy of Mo(CH2CHCHCH2)3 → Mo(CH2CHCHCH2)2 + CH2CHCHCH2 is 32 kJ/mol below CCSD(T)'s 198 (both electronic), so the main value is unsure.", "The energy of Mo(CH2CHCHCH2)3 → Mo(CH2CHCHCH2)2 + CH2CHCHCH2 by ωB97M(2) lies 47 kJ/mol outside the other functionals' 165 to 169 (all electronic). Either side may be wrong."]}}, "CH3OH": {"fastest_at_400_°C": "CH3OH → CH3 + OH", "log10 of a ceiling on the calculated channels' forward rate per second at 200, 300 and 400 °C": {"ωB97M-V": [-27.2, -20.1, -15.0], "PBE0-D3(BJ)": [-26.3, -19.3, -14.4], "r²SCAN-D4": [-24.5, -17.9, -13.2], "ωB97M(2)": [-27.5, -20.3, -15.2], "CCSD(T)": [-26.8, -19.7, -14.8]}}}}, "simulated_growth": {"about": "Simulated every 25 °C. Growth is the metal's atoms a nm² in the last cycle, and counts from 0.15. It's unlimited, as in chemical vapour deposition, if it's over 30 or if a dose of the precursor by itself still deposits over a quarter as much after 200 to 1,900 s of it, on the shared steps, which lack any traps or routes that this cycle's add. That deposit may then still be changing, by tenfold or more. What one reactant deposits otherwise is named at about that share, and etching is a net loss of the metal. Such rates assume an endless supply of gas. Self-limited growth needn't be saturated, since the cycle may clear the residues that stop a reactant by itself. A window is where growth is self-limited, the metal's share of the deposit is within 9 at.% of the film's, the precursor doesn't go on depositing with its residues, and no foreign solid is named. One is named only if it's favoured at the end of every dose (in unlimited growth, of the precursor's), among the elements and the incomplete set of compounds, nearly all binary, that were calculated. The face also has to hold over one atom a nm² of each of its foreign elements, even if only in whole ligands, so a solid may be favoured within a window too. Of several, the one that gains most for each of its atoms is named, though another may be more stable. All four functionals put every checked deposition from a halide, a carbonyl or RuO4 too far uphill, by about half of its enthalpy's mean size, so a lack of growth, or etching, may be false even where they agree.", "doubt": "As the precursor lands, a ligand already lets go of much of its hold on the metal, so its binding includes that, and its first barriers aren't those of the whole molecule. Whether a search finds such a form is partly chance, and can make similar precursors' binding differ by over 2 eV. The precursor's carbon has no sink in the model's main runs, so any that stays shuts the face, and limits the growth by assumption. A lack of deposition by the precursor alone, or a window's upper end, is therefore no sign that it's stable. In the other limit, if its carbon can also become graphite with no barrier, which may be too easy, the precursor alone first goes on depositing at 125 °C in rev-vdW-DF2. Only bare C atoms and chains become graphite, so any other fragments can jam the face, and delay that by over 100 K.", "rev-vdW-DF2": {"outcomes": {"50 to 650 °C": "no growth of Mo, with solid C favoured"}, "°C": [100, 150, 200, 250, 300, 350, 400], "Mo in a cycle": [0, 0, 0, 0, 0, 0, 0], "Mo from the precursor alone, with no sink for its carbon": [0.028, 0, 0, 0, 0, 0, 0], "Mo from the precursor alone, if its residues can form solids, and its carbon graphite, with no barrier": [0.13, 3.5, 5.6, 1800, 140000, 130000, 130000], "C left in broken ligands by its first dose": [9.1, 14, 14, 14, 14, 14, 14], "at_400_°C_where_the_cycles_give_no_growth": {"left_on_each_nm2": {"C2*": 6.7, "C*": 0.86}}}, "r²SCAN+rVV10": {"outcomes": {"50 to 650 °C": "no growth of Mo, with solid C favoured"}, "°C": [100, 150, 200, 250, 300, 350, 400], "Mo in a cycle": [0, 0, 0, 0, 0, 0, 0], "Mo from the precursor alone, with no sink for its carbon": [0, 0, 0, 0, 0, 0, 0], "Mo from the precursor alone, if its residues can form solids, and its carbon graphite, with no barrier": [0, 3.4, 3.5, 8.1, 1800, 130000, 130000], "C left in broken ligands by its first dose": [8.7, 11, 14, 14, 14, 14, 14], "at_400_°C_where_the_cycles_give_no_growth": {"left_on_each_nm2": {"C2*": 7.0, "C*": 0.39, "O*": 0.064}}}, "optB88-vdW": {"outcomes": {"50 to 650 °C": "no growth of Mo, with solid C favoured"}, "°C": [100, 150, 200, 250, 300, 350, 400], "Mo in a cycle": [0, 0, 0, 0, 0, 0, 0], "Mo from the precursor alone, with no sink for its carbon": [0, 0, 0, 0, 0, 0, 0], "Mo from the precursor alone, if its residues can form solids, and its carbon graphite, with no barrier": [2.7, 3.7, 780, 15000, 120000, 130000, 130000], "C left in broken ligands by its first dose": [14, 14, 14, 14, 14, 14, 14], "at_400_°C_where_the_cycles_give_no_growth": {"left_on_each_nm2": {"C2*": 6.6, "C*": 1.0, "O*": 0.12}}}, "RPBE": {"outcomes": {"50 to 125 °C": "no growth of Mo, with solid Mo2C favoured", "150 to 650 °C": "no growth of Mo, with solid C favoured"}, "°C": [100, 150, 200, 250, 300, 350, 400], "Mo in a cycle": [0, 0, 0, 0, 0, 0, 0], "Mo from the precursor alone, with no sink for its carbon": [0, 0, 0, 0, 0, 0, 0], "Mo from the precursor alone, if its residues can form solids, and its carbon graphite, with no barrier": [4.9, 120, 2100, 20000, 110000, 130000, 130000], "C left in broken ligands by its first dose": [12, 12, 12, 12, 12, 12, 12], "at_400_°C_where_the_cycles_give_no_growth": {"left_on_each_nm2": {"C2*": 6.0, "C*": 0.92, "O*": 0.56}, "most_limiting_step": "The face is still slowly filling with C, of which the doses remove less than they bring."}}, "rev-vdW-DF2, if every adsorbate crowds every other": {"50 to 100 °C": "no growth of Mo, with solid MoC favoured", "125 to 650 °C": "no growth of Mo, with solid C favoured"}}, "one_simulated_cycle": {"about": "Cycle 100 of rev-vdW-DF2's simulation at 400 °C, on each nm². Only the largest amounts are given.", "doses": [{"dose": "Mo(CH2CHCHCH2)3", "gases_given_off_less_taken_up": {}, "left_after_its_purge": {"C2*": 6.7, "C*": 0.86}}, {"dose": "CH3OH", "gases_given_off_less_taken_up": {"H2(g)": 0.018, "CH3OH(g)": -0.018, "HCHO(g)": 0.017}, "left_after_its_purge": {"C2*": 6.7, "C*": 0.86}}]}, "simulated_window_up_to_400_°C": {"rev-vdW-DF2": "none", "r²SCAN+rVV10": "none", "optB88-vdW": "none", "RPBE": "none", "agreement": "No functional has one.", "rev-vdW-DF2, if every adsorbate crowds every other": "none"}}